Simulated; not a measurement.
{"formula": "Sm5Tl3", "space_group": "I4/mcm", "property": "surface energy and work function", "of": {"face": "(1 0 0)", "termination": "Sm, with Tl at 0.71 Å beneath it as cut"}, "method": {"name": "r²SCAN on a slab", "program": "our DFT code", "known_error": "In our r²SCAN tests on four faces of Fe and Ni, work functions were 0.25 to 1.0 eV too low, and Fe's mean surface energy matched measurement; other magnets' are untested."}, "notes": ["The slab was started in the crystal's magnetic order, and no other was tried at the face.", "The surface stress is rough: in our test on one face of a metal, it went from 0.8 to 1.9 N/m with the mesh and the thickness.", "The cut breaks 20.7 Sm–Tl (3.24 to 3.59 Å) and 15.5 Sm–Sm (3.47 to 3.98 Å) bonds per nm², for the two new faces together.", "The slab is bare and stoichiometric. A learned potential (PET-OMat) chose its cut and starting positions, from which r²SCAN relaxed it, with its middle held. A reconstruction may have been missed, and no other thickness was tried.", "The values leave out spin–orbit coupling.", "The remaining notes are on the crystal's structure and ground state.", "Sm is calculated as trivalent, with its 4f electrons held in the core, so their moment and levels are left out. Its PAW file is pslibrary's, regenerated with an added f projector that was set by agreement with VASP.", "The ground state's values with spin–orbit coupling are our DFT code's without it, plus the changes that VASP finds in r²SCAN, since our DFT code can't add it with our PAW files that hold 4f electrons in the core."], "caution": "The crystal's structure or ground state is in some doubt; see the notes after the results.", "structure": {"cell": {"a": 12.39, "c": 6.23}, "sites": [["Sm", "4b", 0, 0.5, 0.25], ["Sm", "16k", 0.0851, 0.217, 0], ["Tl", "4a", 0, 0, 0.25], ["Tl", "8h", 0.1599, 0.6599, 0]], "relaxed_in": "r²SCAN", "starting_structure": "a calculated one from the Materials Project", "slab": {"atoms": 32, "thickness_A": 12.4, "surface_cell": {"a": 6.23, "b": 12.39, "gamma": 90.0}}}, "values": {"surface_energy_J_per_m2": 1.14, "work_function_eV": 3.37, "tensile_surface_stress_averaged_over_directions_N_per_m": -0.2, "outer_atoms_move_out_from_slab_middle_A": {"Sm": -0.17}}, "ground_state": {"method": "r²SCAN", "program": "our DFT code", "energy_above_hull_meV_per_atom": 0, "magnetic_order_without_4f_moments": "ferromagnetic", "kind_of_order_is_decided_in_this_method": false}, "notes_on_the_results": {"notes": ["The remaining notes are on the crystal's structure and ground state.", "Learned potentials relaxed some other structures of this formula and put them higher, and DFT didn't calculate them, so one may still be lower.", "The magnetic order is undecided, since the lowest states are too close to rank with confidence. DFT often gives a metal weak moments, outside its 4f shells, that the real one lacks, so this one's may not be real. In the real crystal, ordered 4f spins can induce such weak moments, and set their order."]}, "run_times": {"this_property": ["The learned potential PET-OMat, first guess at the structure, which DFT may not use (16 atoms): 8 s on 4 vCPUs (AMD EPYC).", "The learned potential PET-OMat, screening and relaxations of candidate slabs, 3 runs (at most 96 atoms): from 63 s (1 face) to 6.0 min (12 faces) on 16 vCPUs, summing to 8.8 min.", "Our DFT code, r²SCAN relaxation in a fixed cell, 4 runs (spin-polarised, cell with vacuum): from 2.6 min (32 atoms, 18 k-points, 5 steps) to 19 min (64 atoms, 18 k-points, 6 steps) on 16 vCPUs (AMD EPYC), summing to 49 min.", "Our DFT code, r²SCAN single point, 7 runs (spin-polarised): from 2.8 min (16 atoms, 432 k-points) to 9.8 min (32 atoms, 81 k-points, cell with vacuum) on 16 vCPUs (AMD EPYC), summing to 37 min.", "Our DFT code, r²SCAN single point, with its SCF unconverged, 2 runs (64 atoms, 36 k-points, spin-polarised, cell with vacuum): 75 min to 2.8 h each on 32 vCPUs (AMD EPYC).", "Our DFT code, r²SCAN single point, out of memory (64 atoms, 36 k-points, spin-polarised, cell with vacuum): 5 s on 32 vCPUs (AMD EPYC).", "Together these used 156 vCPU-hours.", "These runs were for 4 cuts of its faces together."]}}